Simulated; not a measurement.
{"formula": "Nb2CoRh", "space_group": "P4/mmm", "property": "magnetic moments under pressure", "method": {"name": "r²SCAN, from cells of slightly less and more volume with the shape and atoms relaxed, at 0 K", "program": "dft", "known_error": "In our tests of r²SCAN on three strongly magnetic metals, the net moment's fall with pressure was within 12% of the measured one in two of them, but three times too small in YFe₂, and in 29 crystals whose d ln m/d ln V was 1 or more, another meta-GGA found no magnetic order in half, and typically differed by a factor of two in the rest."}, "notes": ["The remaining notes are on the crystal's structure and ground state.", "r²SCAN puts the magnetic metals Cr, Fe and Co too low in energy beside many of their compounds, so one that has been made can seem unstable, most of all where that element is among its competing phases.", "r²SCAN can give a metal moments that are too large, or that the real one lacks, and can choose the wrong order."], "structure": {"cell": {"a": 2.868, "c": 7.316}, "sites": [["Nb", "2g", 0, 0, 0.2381], ["Co", "1c", 0.5, 0.5, 0], ["Rh", "1d", 0.5, 0.5, 0.5]], "relaxed_in": "r²SCAN", "starting_structure": "a calculated one from the Alexandria database"}, "values": {"log_moment_slope_with_log_volume": 2.55, "hydrostatic_bulk_modulus_GPa": 199}, "ground_state": {"method": "r²SCAN", "program": "dft", "energy_above_hull_meV_per_atom": 53, "magnetic_order": "antiferromagnetic"}, "notes_on_the_results": {"notes": ["With 2% less and more volume (steps of 0.02 in ln V), and the shape and atoms relaxed, in the same magnetic order, the pressure changes by +4.14 and −3.81 GPa, which is a bulk modulus of 199 GPa. Each 1% of volume changes a by 0.46% and c by 0.08%.", "The integral of the spin density's size, which is 0.51 μB per atom, changes by −5.15% when squeezed and by +5.04% when stretched, so d ln m/d ln V is 2.55."]}, "run_times": {"this_property": ["r²SCAN relaxation in a fixed cell, 7 runs (8 atoms, 720 k-points, spin-polarised): from 16 s (1 step) to 28 s (3 steps) on 16 vCPUs, summing to 2.5 min."]}}